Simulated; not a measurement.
{"formula": "Tl3PrSm2Se6", "space_group": "C2/m", "property": "effective masses", "method": {"name": "r²SCAN+rVV10 without spin–orbit coupling or phonons, as the bare bands' conductivity masses, averaged over each edge's carriers at 300 K", "program": "Our DFT code and BoltzTraP2 26.3.1", "known_error": "We have no test with 4f electrons in the core, and in our tests against HSE06 with spin–orbit coupling, r²SCAN's mean masses were 8% off for the electrons of 12 semiconductors and 13% off for the holes of nine, which were mostly too light."}, "notes": ["A carrier's mass is the harmonic mean over directions.", "The distance to the next band is the least at one k-point, among the states within 0.1 eV of the edge.", "Spin–orbit coupling on its heavy atoms can change the masses markedly.", "Real 4f levels, which are left out, can lie within the gap, and then take the place of a band edge.", "Coordinates of k are in the reciprocal axes of the conventional cell.", "The remaining notes are on the crystal's structure and ground state.", "Pr and Sm are calculated as trivalent, with their 4f electrons held in the core, so those moments and levels are left out. Their PAW files are pslibrary's, regenerated with an added f projector that was set by agreement with VASP.", "Sm's empty 4f level may really lie below the conduction band, and narrow the gap.", "The gap in r²SCAN+rVV10 is typically 20 to 30% too narrow, by our tests.", "The ground state's values with spin–orbit coupling are our DFT code's without it, plus the changes that VASP finds in r²SCAN, since our DFT code can't add it with our PAW files that hold 4f electrons in the core."], "structure": {"cell": {"a": 7.361, "b": 12.749, "c": 8.054, "beta": 107.73}, "sites": [["Tl", "2a", 0, 0, 0], ["Tl", "4g", 0, 0.3345, 0], ["Pr", "2d", 0, 0.5, 0.5], ["Sm", "4h", 0, 0.1668, 0.5], ["Se", "4i", 0.2315, 0, 0.7113], ["Se", "8j", 0.2403, 0.3306, 0.7126]], "relaxed_in": "r²SCAN+rVV10", "starting_structure": "a calculated one from the Alexandria database"}, "values": {"electron_mass_mₑ": 0.72, "electron_masses_by_direction_mₑ": {"along a": 0.5, "along b": 0.52, "normal to the ab plane": 4.8}, "electron_density_of_states_mass_mₑ": 2.5, "effective_density_of_conduction_states_at_300_K_per_cm3": 9.7e+19, "conduction_bottom_at": "zone-boundary point k = (0.5, 0.5, −0.5)", "distance_to_the_next_conduction_band_eV": 0.21, "hole_mass_mₑ": 0.28, "hole_masses_by_direction_mₑ": {"normal to the ab plane": 0.18, "along a": 0.39, "along b": 0.39}, "hole_density_of_states_mass_mₑ": 0.29, "effective_density_of_valence_states_at_300_K_per_cm3": 4e+18, "valence_top_at": "zone-boundary point k = (0, 0, 0.5)", "distance_to_the_next_valence_band_eV": 1.03}, "ground_state": {"method": "r²SCAN+rVV10", "program": "our DFT code", "energy_above_hull_meV_per_atom": 1, "magnetic_order_without_4f_moments": "none"}, "run_times": {"this_property": ["Our DFT code, r²SCAN+rVV10 single point with band energies, 6 runs (12 atoms, 3×3×3 k-mesh): from 9 s (bands at 55 k-points) to 33 s (bands at 320 k-points) on 16 vCPUs (Intel Xeon), summing to 2.3 min.", "BoltzTraP2, band interpolation and Boltzmann transport (12 atoms, 4 bands, 724 irreducible k-points): 31 s on 4 vCPUs (AMD EPYC).", "Together these used 39 vCPU-minutes."]}}